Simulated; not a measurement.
{"formula": "HgZnSe2", "space_group": "I-42d", "property": "point defect", "of": {"defect": "N on Se's site"}, "method": {"name": "r²SCAN+rVV10 supercell at one k-point, searched from several starting structures in PBEsol, corrected for its size, and set against HSE06's band edges", "program": "VASP 6.6.1, with our DFT code for the band edges and the permittivity, and pydefect 0.10.1 for the correction", "known_error": "Twenty-four acceptors' levels were 0.26 eV from measured ones on average, and mostly too deep; formation energies were 0.5 eV off for Schottky and Frenkel pairs, nearly all in halides, and a like calculation of neutral oxygen vacancies was 0.8 eV off."}, "notes": ["Charges from +1 to −1 were calculated, in a supercell of 48 atoms whose images lie 11.0 Å apart. There, at one mean-value k-point, away from Γ, VASP relaxed nine defect structures with PBEsol, and then, with r²SCAN+rVV10, the best at each charge that the defect held. A relaxation stops, often at its first step in the second functional, once it is predicted to gain under 4 meV more in the first or 8 meV in the second, and that gain is counted. One that runs out of steps may have up to 50 meV left. The size correction (after Kumagai and Oba) uses a static permittivity of 14.5 to 17.3 by axis, from our DFT code's perturbation theory with r²SCAN. That functional gives this crystal a direct gap of only 0.48 eV, so the permittivity is a rough one, from a coarse k-mesh that avoids the points of high symmetry.", "N₂ is taken as no richer than at 1000 K and 1 bar, and all else is at 0 K.", "Only the nearest neighbours are listed, so longer bonds may be left out."], "caution": "The crystal's structure or ground state is in some doubt; see the notes after the results.", "structure": {"cell": {"a": 5.914, "c": 11.631}, "sites": [["Hg", "4a", 0, 0, 0], ["Zn", "4b", 0, 0, 0.5], ["Se", "8d", 0.2815, 0.25, 0.125]], "relaxed_in": "r²SCAN+rVV10", "starting_structure": "a calculated one from the Alexandria database"}, "values": {"host_band_gap_eV": 1.0, "stable_charges": [0, -1], "transition_levels": [{"charges": "0/-1", "above_valence_band_eV": 0.02, "below_conduction_band_eV": 0.98, "kind": "shallow acceptor"}], "formation_energy_with_fermi_level_at_valence_band_top_eV": {"+1": 4.01, "0": 3.91, "-1": 3.93}, "formation_energy_with_fermi_level_in_mid_gap_eV": 3.43, "growth_for_these_energies": {"favours_the_defect": "most", "chemical_potentials_from_elements_at_0_K_eV": {"N": -1.03, "Se": -0.51}, "in_equilibrium_with": ["the phases into which the crystal would decompose, in its place", "elemental Hg", "N₂ gas at 1000 K and 1 bar", "solid HgSe from the Materials Project"]}}, "ground_state": {"method": "r²SCAN+rVV10", "program": "our DFT code", "energy_above_hull_meV_per_atom": 17, "magnetic_order": "none"}, "notes_on_the_results": {"notes": ["Aligned by the mean electrostatic potential, HSE06's valence-band top lies 0.28 eV below r²SCAN+rVV10's, and its conduction-band bottom 0.28 eV above r²SCAN+rVV10's, whose gap is 0.44 eV with the supercell's settings. These values leave out spin–orbit coupling, which narrows the ground state's gap by 0.08 eV. Unless it is said below, a deep level stays put while those edges move, so its depth changes by that edge's shift.", "The level (0/−1) is shallow: no deeper state of its hole was found by a search that began in PBEsol, and a hydrogen-like model with a calculated band mass of 0.35 free-electron masses binds it by roughly 0.02 eV. No positive state was found to be stable in the gap (though the crossing (+1/−1) lies only 0.04 eV inside the valence band).", "At a charge of −1, it has 2 Zn at 1.95 Å and 2 Hg at 2.22 Å, where Se had 2 Zn at 2.44 Å and 2 Hg at 2.66 Å.", "At a charge of +1 it or the atoms near it can rearrange, but the best such structure that was found misses being stable by 0.10 eV where it comes nearest: it has 1 Se at 1.97 Å, 2 Zn at 2.00 Å and 1 Hg at 2.26 Å, where Se had 2 Zn at 2.44 Å and 2 Hg at 2.66 Å (of which 1 Hg is now 4.32 Å away), and lies 1.1 Å off the site, and one Se atom has moved 0.9 Å towards the defect's site.", "These energies put the crystal 17 meV per atom above its competing phases of other formulas, which is within the functional's error, so it is taken as level with them, which narrows the chemical potentials' range or fixes them.", "The remaining notes are on the crystal's structure and ground state.", "Only estimates put some other structures of this formula higher, so one may still be lower. They rest partly on a stored DFT result in our DFT code's r²SCAN, shifted by a fit to the scale of our DFT code's r²SCAN+rVV10, and partly on a structure that a learned potential relaxed, and DFT didn't.", "In r²SCAN+rVV10, a gap as narrow as this crystal's is often half the real one, or less."]}, "run_times": {"this_property": ["Our DFT code, r²SCAN single point, 2 runs (8 atoms): 8 s (75 k-points) and 15 s (200 k-points) on 4 vCPUs (AMD EPYC).", "Our DFT code, r²SCAN single point with band energies, 2 runs (8 atoms, 147 k-points): 8 s (bands at 3 k-points) and 23 s (bands at 70 k-points) on 4 vCPUs (AMD EPYC).", "Our DFT code, HSE06 single point (8 atoms, 75 k-points): 44 s on 16 vCPUs (Intel Xeon).", "Our DFT code, r²SCAN single point with band energies (8 atoms, 5×5×5 k-mesh, bands at 4 k-points): 14 s on 4 vCPUs (Intel Xeon).", "Our DFT code, r²SCAN DFPT permittivity and Born charges with their ground state (8 atoms, 75 k-points): 23 min on 4 vCPUs (Intel Xeon).", "Our DFT code, r²SCAN DFPT Γ-point phonons with their ground state (8 atoms, 75 k-points): 12 min on 16 vCPUs (Intel Xeon).", "pydefect, finite-size charge corrections, 8 runs: 2 to 4 s each on 4 vCPUs (AMD EPYC), summing to 22 s.", "Its runs, timed or not, include those on the perfect crystal, and any on an element, but not those behind its hull of competing phases."]}}